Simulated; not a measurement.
{"formula": "C10H16Cl6", "space_group": "C2/c", "property": "orbital make-up of the electronic states", "method": {"name": "r²SCAN+rVV10, with Löwdin's projections of the states", "program": "our DFT code", "known_error": "In our tests on 61 crystals, our DFT code and VASP agreed within 0.05 eV on a centre and 1 point on a share nine times in ten, but another choice of orbitals often changes a share by 10 to 60% of itself, and typically moves a centre by 0.1 eV, or by 0.3 for an early metal's d and 0.7 for a metal's p."}, "notes": ["Our DFT code projects the states on free atoms' orbitals, made orthogonal by Löwdin's method, and our own script averages over energy, so counts and shares are approximate.", "A shell's centre is the mean energy of the middle 80% of its filled states, over all its element's atoms, and its marks are the means around their 10% and 90% points. Its count includes its share of the bonds, so a formally empty shell has one too.", "Energies are from the valence-band top, and states are counted down to −12 eV, or −17 for C 2p and Cl 3p. A shell may have gaps between its marks, so its centre is a mean and needn't be a level. Weight in a distant band can pull a mark far out, and the centre too.", "The shares of the highest filled and the lowest empty state are means over any states that are degenerate with them. Those within 0.3 eV can differ, since a flatter band nearby can outweigh that state.", "The rest of the states lies in shells that aren't named, such as most elements' outer s, or in no orbital, as between the atoms.", "The remaining notes are on the crystal's structure and ground state.", "In a crystal of molecules, the gap in r²SCAN+rVV10 was typically 35 to 45% narrower than by G₀W₀ in our tests."], "values": {"filled_shells": {"C 2p": {"electrons_per_atom": 3.1, "centre_eV": null, "lower_mark_eV": null, "upper_mark_eV": -1.4}, "H 1s": {"electrons_per_atom": 0.7, "centre_eV": -4.24, "lower_mark_eV": -8.9, "upper_mark_eV": -1.2}, "Cl 3p": {"electrons_per_atom": 5.2, "centre_eV": -1.48, "lower_mark_eV": -5.1, "upper_mark_eV": -0.3}}, "shares_within_0.3_eV_of_the_valence_band_top_percent": {"Cl 3p": 79, "C 2p": 14, "H 1s": 5, "the rest": 1}, "shares_within_0.3_eV_of_the_conduction_band_bottom_percent": {"C 2p": 35, "Cl 3p": 30, "H 1s": 6, "the rest": 29}, "shares_of_the_highest_filled_state_percent": {"Cl 3p": 79, "C 2p": 14, "H 1s": 6, "the rest": 1}, "shares_of_the_lowest_empty_state_percent": {"Cl 3p": 32, "C 2p": 31, "H 1s": 6, "the rest": 31}}, "structure": {"cell": {"a": 10.676, "b": 4.984, "c": 26.63, "beta": 91.07}, "sites": [["C", "8f", -0.0025, 0.1923, 0.085], ["C", "8f", 0.0248, 0.0821, 0.3227], ["C", "8f", 0.0426, 0.0584, 0.2276], ["C", "8f", 0.064, 0.1413, 0.1348], ["C", "8f", 0.083, 0.2297, 0.0411], ["H", "8f", 0.0307, 0.267, 0.0063], ["H", "8f", 0.0654, 0.0259, 0.4243], ["H", "8f", 0.0795, 0.0993, 0.8305], ["H", "8f", 0.0912, 0.2484, 0.3191], ["H", "8f", 0.1062, 0.2283, 0.2328], ["H", "8f", 0.1233, 0.3139, 0.1443], ["H", "8f", 0.1262, -0.0304, 0.129], ["H", "8f", 0.142, 0.0527, 0.0371], ["Cl", "8f", 0.1063, 0.4819, 0.4108], ["Cl", "8f", 0.1455, 0.2325, 0.7289], ["Cl", "8f", 0.1875, 0.4906, 0.5495]], "relaxed_in": "r²SCAN+rVV10", "starting_structure": "a measured one from the Crystallography Open Database"}, "ground_state": {"method": "r²SCAN+rVV10", "program": "our DFT code", "energy_above_hull_meV_per_atom": 72, "magnetic_order": "none"}, "notes_on_the_results": {"notes": ["Part of C 2p lies far down, among the s bands, which pull its lower mark down to −10.9 eV, and can pull its centre too, which comes out at −4.53 eV, so neither is given as a value."]}, "run_times": {"this_property": ["Our DFT code, r²SCAN+rVV10 single point with density of states (64 atoms, 108 k-points, 432-point k-mesh for the density of states): 2.4 min on 16 vCPUs (Intel Xeon)."]}}